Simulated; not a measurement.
{"formula": "Rb4DyHo3Se8", "space_group": "R-3m", "property": "effective masses", "method": {"name": "r²SCAN+rVV10 without spin–orbit coupling or phonons, as the bare bands' conductivity masses, averaged over each edge's carriers at 300 K", "program": "Our DFT code and BoltzTraP2 26.3.1", "known_error": "We have no test with 4f electrons in the core, and in our tests against HSE06 with spin–orbit coupling, r²SCAN's mean masses were 8% off for the electrons of 12 semiconductors and 13% off for the holes of nine, which were mostly too light."}, "notes": ["A carrier's mass is the harmonic mean over directions.", "The distance to the next band is the least at one k-point, among the states within 0.1 eV of the edge.", "Real 4f levels, which are left out, can lie within the gap, and then take the place of a band edge.", "Spin–orbit coupling splits a degenerate valence top, and can make the holes' density-of-states mass lighter.", "The calculated cell is nearly 4 copies of a smaller one. That folds the bands, so the next band can be the same one, brought from another wavevector.", "The remaining notes are on the crystal's structure and ground state.", "Dy and Ho are calculated as trivalent, with their 4f electrons held in the core, so those moments and levels are left out. Their PAW files are pslibrary's, regenerated with an added f projector that was set by agreement with VASP.", "The gap in r²SCAN+rVV10 is usually too narrow, but the 4f levels that are left out, above all Pr's and Tb's, can really lie inside a wide gap, and make the real one narrower still."], "structure": {"cell": {"a": 8.346, "c": 23.671}, "sites": [["Rb", "3a", 0, 0, 0], ["Rb", "9e", 0.5, 0, 0], ["Dy", "3b", 0, 0, 0.5], ["Ho", "9d", 0.5, 0, 0.5], ["Se", "6c", 0, 0, 0.2321], ["Se", "18h", 0.1662, 0.8338, 0.1011]], "relaxed_in": "r²SCAN+rVV10", "starting_structure": "a calculated one from the Alexandria database"}, "values": {"electron_mass_mₑ": 0.51, "electron_masses_by_direction_mₑ": {"in the ab plane": 0.46, "along c": 0.68}, "electron_density_of_states_mass_mₑ": 1.3, "effective_density_of_conduction_states_at_300_K_per_cm3": 3.7e+19, "distance_to_the_next_conduction_band_eV": 0.0, "hole_mass_mₑ": 0.69, "hole_masses_by_direction_mₑ": {"in the ab plane": 0.49, "along c": 3.5}, "hole_density_of_states_mass_mₑ": 1.4, "effective_density_of_valence_states_at_300_K_per_cm3": 4.2e+19, "distance_to_the_next_valence_band_eV": 0.0}, "ground_state": {"method": "r²SCAN+rVV10", "program": "our DFT code", "energy_above_hull_meV_per_atom": 0, "magnetic_order_without_4f_moments": "none"}, "notes_on_the_results": {"notes": ["Three bands meet at the conduction bottom, to within 5 meV.", "Two bands meet at the valence top, to within 5 meV."]}, "run_times": {"this_property": ["Our DFT code, r²SCAN+rVV10 single point with band energies, 6 runs (16 atoms, 25 k-points): from 5 s (bands at 19 k-points) to 24 s (bands at 320 k-points) on 16 vCPUs (AMD EPYC), summing to 93 s.", "BoltzTraP2, band interpolation and Boltzmann transport (16 atoms, 6 bands, 521 irreducible k-points): 20 s on 4 vCPUs (AMD EPYC).", "Together these used 26 vCPU-minutes."]}}